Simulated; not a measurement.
{"formula": "TaSe2", "space_group": "P6_3/mmc", "property": "one free layer's structure and bands, and the energy to peel it off the crystal", "of": {"layer": "kind 2 of 2"}, "method": {"name": "r²SCAN+rVV10, with HSE06 for the gap that is marked so", "program": "dft", "known_error": "Layers with moments or a Hubbard U are all but untested against measurement, and in our tests of r²SCAN+rVV10 on others its exfoliation energies lay within the wide scatter of measurements for three crystals and 35% under the one measurement for a fourth, the gaps of 11 monolayers were on average a fifth narrower than tunnelling spectra give on a substrate (which itself narrows them), and the ionisation energies of three dichalcogenides were within 0.15 eV of the usual values on a substrate, so that with the narrow gaps their affinities came out 0.4 to 0.6 eV too large, while wide-gap BN's ionisation energy was 1.5 eV too small. Those tests were all without HSE06."}, "notes": ["Those differ slightly, which adds to the error of any difference between the runs, and can by itself fail a check.", "The gap is called direct or indirect in the zone of the layer's magnetic cell.", "X lies along the layer's a, and Y along its b.", "Here k is in the reciprocal vectors of the layer's cell.", "The layer's other figures leave out spin–orbit coupling.", "The free layer keeps the order of spins that it has within the crystal, and no other was tried.", "The crystal has layers of more than one kind, which stay unlike when they are free, so the energies and the spacing are their means.", "The shortest contact between the crystal's layers is Se–Se.", "The layer was relaxed with about 14 Å of vacuum between its images, keeping its symmetry, and wasn't tested for distortions or unstable vibrations. Its cell is converged to about 0.3% by its stress, with any steps made between relaxations in fixed cells.", "The space group and the ground state are the bulk crystal's, as are the sizes of the errors in the later notes, though their warnings about the method hold for the layer too.", "The remaining notes are on the crystal's structure and ground state.", "The magnetic orders were compared without spin–orbit coupling, which is strong on Ta, and can change which is lowest.", "r²SCAN+rVV10 can give a metal moments that are too large, or that the real one lacks, and can choose the wrong order."], "caution": "Some of these results are doubtful; see the notes after them.", "structure": {"free_layer": {"layer_group_in_its_standard_setting": "pm2m", "cell": {"a": 3.458, "b": 11.946, "gamma": 90.0}, "columns": ["element", "x", "y", "height_Å", "moment_within_its_sphere_μB"], "atoms": [["Ta", 0.0, 0.0838, 0.0, 0.42], ["Ta", 0.0, 0.5838, 0.0, -0.42], ["Ta", 0.5, 0.3326, 0.0, 0.13], ["Ta", 0.5, 0.8326, 0.0, -0.13], ["Se", 0.5, 0.1668, -1.674, 0.0], ["Se", 0.5, 0.6669, -1.674, 0.0], ["Se", 0.0, 0.4169, -1.659, -0.01], ["Se", 0.0, 0.9169, -1.659, 0.01], ["Se", 0.0, 0.4169, 1.659, -0.01], ["Se", 0.0, 0.9169, 1.659, 0.01], ["Se", 0.5, 0.1668, 1.674, 0.0], ["Se", 0.5, 0.6669, 1.674, 0.0]], "relaxed_in": "r²SCAN+rVV10"}, "bulk_crystal": {"cell": {"a": 3.47, "c": 25.371}, "sites": [["Ta", "2a", 0, 0, 0], ["Ta", "2b", 0, 0, 0.25], ["Se", "4f", "1/3", "2/3", 0.0646], ["Se", "4f", "1/3", "2/3", 0.6848]], "relaxed_in": "r²SCAN+rVV10", "starting_structure": "a calculated one from the Materials Project"}}, "values": {"exfoliation_energy_meV_per_Å2": 24.4, "exfoliation_energy_meV_per_atom": 85, "layer_band_gap_eV": 0.3, "layer_gap_is_direct": null, "layer_least_direct_gap_eV": 0.38, "layer_least_direct_gap_at": "Γ", "layer_band_gap_hse06_eV": 0.66, "layer_band_gap_with_spin_orbit_eV": 0.16, "layer_ionisation_energy_eV": 5.69, "layer_electron_affinity_eV": 5.38, "layer_magnetic_order": "antiferromagnetic", "layer_thickness_between_outermost_nuclei_Å": 3.35, "layer_strain_when_freed_percent": {"least": -0.6, "greatest": -0.3}, "layer_spacing_in_the_crystal_Å": 6.34, "shortest_contact_between_layers_Å": 3.64}, "ground_state": {"method": "r²SCAN+rVV10", "program": "dft", "energy_above_hull_meV_per_atom": 9, "magnetic_order": "antiferromagnetic"}, "notes_on_the_results": {"notes": ["The layer's gap comes out indirect, with its valence top at a point near k = (0.12, 0.5) and its conduction bottom at a point 0.8 of the way from Γ to X, but by under 0.1 eV, too little for the method to settle.", "In HSE06, by the DFT code, at the same positions and without spin–orbit coupling, the layer's gap is 0.66 eV. The crystal's gap in HSE06 is zero.", "In the DFT code's r²SCAN+rVV10, the layer's gap is 0.16 eV with spin–orbit coupling and 0.30 eV without. The gaps alone don't show whether it has inverted the bands. The run with the coupling was started with the spins along the layer's normal.", "The cell given is the layer's magnetic one, with 2 times the area of its chemical cell.", "r²SCAN can give a metal moments that the real one lacks, so the layer's may be false, and so may the gap that it has with them.", "The remaining notes are on the crystal's structure and ground state.", "The crystal lies 9 meV per atom above another structure of this formula, a measured one (COD 2310532) in space group P6_3/mmc too but with its atoms arranged differently."]}, "run_times": {"this_property": ["r²SCAN+rVV10 single point, 9 runs (spin-polarised): from 18 s (12 atoms, 80 k-points, cell with vacuum) to 6.6 min (48 atoms, 240 k-points) on 16 vCPUs, summing to 29 min.", "r²SCAN+rVV10 single point (48 atoms, 240 k-points, spin-polarised): 9.5 min on 32 vCPUs (Intel Xeon).", "r²SCAN+rVV10 single point, 2 runs (cell with vacuum): 12 s (3 atoms, 256 k-points) and 28 s (12 atoms, 27 k-points, spin-polarised) on 4 vCPUs (AMD EPYC).", "r²SCAN+rVV10 relaxation in a fixed cell, 8 runs (12 atoms, 80 k-points, cell with vacuum): from 15 s (4 steps) to 38 s (spin-polarised, 4 steps) on 16 vCPUs (AMD EPYC), summing to 3.4 min.", "r²SCAN+rVV10 single point with band energies (3 atoms, 256 k-points, bands at 168 k-points, cell with vacuum): 26 s on 4 vCPUs (AMD EPYC).", "r²SCAN+rVV10 single point with band energies, 5 runs (12 atoms, spin-polarised, cell with vacuum): from 24 s (20 k-points, bands at 16 k-points) to 80 s (27 k-points, bands at 63 k-points) on 16 vCPUs (AMD EPYC), summing to 4.1 min.", "HSE06 single point with band energies (12 atoms, 10 k-points, bands at 7 k-points, spin-polarised, cell with vacuum): 96 s on 32 vCPUs (AMD EPYC).", "PBEsol+U single point, 3 runs (6 k-points, spin-polarised): from 18 s (12 atoms, cell with vacuum) to 60 s (48 atoms) on 4 vCPUs (AMD EPYC), summing to 2.2 min.", "HSE06 single point (12 atoms, 10 k-points, spin-polarised, cell with vacuum): 5.2 min on 32 vCPUs (Intel Xeon).", "HSE06 single point with band energies (48 atoms, 10 k-points, bands at 3 k-points, spin-polarised): 93 min on 32 vCPUs (AMD EPYC).", "PBEsol+U search for the lowest filling of the orbitals (48 atoms, 6 k-points, spin-polarised, light settings): 17 min on 16 vCPUs (AMD EPYC).", "PBEsol+U single point, 6 runs (48 atoms, 6 k-points, spin-polarised): 38 s to 24 min each on 16 vCPUs (AMD EPYC), summing to 41 min.", "HSE06 single point with band energies, with its SCF unconverged, 2 runs (48 atoms, 10 k-points, bands at 3 k-points, spin-polarised): 12 to 18 min each on 32 vCPUs (AMD EPYC).", "r²SCAN+rVV10+SOC single point with band energies, 2 runs (12 atoms, 20 k-points, cell with vacuum): 7.1 min (bands at 16 k-points) and 17 min (with a search for the band edges over many further k-points) on 16 vCPUs (AMD EPYC).", "Together these used 106 vCPU-hours."]}}